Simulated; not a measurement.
{"material": "β-Al₀.₇₅In₀.₂₅GaO₃/β-Al₀.₇₅In₀.₅Ga₀.₇₅O₃ on β-Ga₂O₃(001)", "family": "junctions of β-Ga₂O₃'s alloys", "design": {"substrate": "beta-Ga2O3", "face": "001", "first": "beta-Al0.75In0.25GaO3", "second": "beta-Al0.75In0.5Ga0.75O3"}, "junction": "β-Al₀.₇₅In₀.₂₅GaO₃/β-Al₀.₇₅In₀.₅Ga₀.₇₅O₃ on β-Ga₂O₃(001)", "structure": "β-gallia", "substrate": "β-Ga₂O₃", "face": "(001)", "method": {"program": "dft", "version": "0.2.0 for most permittivities and relaxations of superlattices", "settings": "PAW at 520 eV. Each layer is relaxed in r²SCAN as a strained bulk crystal. Its band edges are those of a dielectric-dependent hybrid, which is PBE0 with its share of exact exchange set once to the inverse of the layer's electronic permittivity in r²SCAN. r²SCAN adds the shifts from a finer k-mesh and from spin–orbit coupling. The potentials at the atoms of an r²SCAN superlattice line up the two layers, whose middles are held while the interfaces relax, and the barriers are the mean of its two interfaces'."}, "check_against_measurements": {"summary": "The barrier for electrons was compared with 10 measured junctions of β-(Al,Ga)₂O₃ on β-Ga₂O₃ (Bhuiyan et al., 2020, 2021 and 2023; Wakabayashi et al., 2018), each a valence offset from photoemission plus measured gaps, with up to 52% Al, which was rounded to eighths. Its mean error was 0.07 eV in a value and 0.12 eV in a change between two junctions, but nine of the ten come from one laboratory and are uncertain by 0.15 to 0.2 eV, and four are on (100), which isn't offered here since its calculated value depends by up to 0.2 eV on where the alloy's cell is cut. The barrier for holes, on which the type of alignment rests, failed its check, and the face's effect, alloys with In or more Al, other substrates and the gaps are unchecked.", "properties": {"barrier for electrons": {"bar": "met", "least_change_taken_as_resolved": "0.2 eV"}}, "failed": {"barrier for holes": "an error in a change of 0.133 eV, against a bar of 0.06 and 0.125 for predicting no change"}}, "warnings": "An alloy is one small ordered cell, the interfaces are undoped, and the atoms don't vibrate. Whether a layer could be grown, or would relax its strain, separate or take another structure, is untested.", "definitions": "The barrier for electrons is the second layer's conduction edge less the first's, and that for holes is the first's valence edge less the second's. Of the four methods, the last is the result, and the only one that the check against measurements speaks of. The substrate only sets the lattice in the plane. Strain is positive under tension, against a lattice that in an alloy is interpolated linearly between calculated ones.", "barriers_from_the_first_layer_into_the_second_eV": {"r²SCAN": {"electrons": -0.31, "holes": -0.122}, "HSE06": {"electrons": -0.332, "holes": -0.133}, "dielectric-dependent hybrid": {"electrons": -0.353, "holes": -0.154}, "that hybrid with spin–orbit coupling": {"electrons": -0.353, "holes": -0.154}}, "calculated_alignment": "straddling (type I)", "layers": [{"material": "β-Al₀.₇₅In₀.₂₅GaO₃", "is_an_ordered_model_of_an_alloy": true, "strains_along_the_cell_vectors_in_the_plane_percent": [-0.11, 0.07], "principal_strains_in_the_plane_percent": [-0.11, 0.07], "strain_along_the_growth_percent": 0.21, "mean_bonds_A": {"In–O": 2.134, "Al–O": 1.952, "Ga–O in tetrahedra": 1.848}, "electronic_permittivity_r2scan": 3.5, "share_of_exact_exchange": 0.286, "orbitals_of_the_edges_r2scan": {"valence": {"O 2p": 0.982, "Ga 3d": 0.009}, "conduction": {"O 2s": 0.293, "O 2p": 0.071, "In 5s": 0.152, "Al 3s": 0.125, "Ga 4s": 0.345, "Ga 4p": 0.008}}, "gap_eV": {"r²SCAN": 3.299, "HSE06": 4.403, "dielectric-dependent hybrid": 5.495, "that hybrid with spin–orbit coupling": 5.496}, "structure_before_relaxing_A": {"symbols": ["O", "O", "O", "O", "O", "O", "O", "O", "O", "O", "O", "O", "In", "Al", "Al", "Al", "Ga", "Ga", "Ga", "Ga"], "cell": [[12.254, 0.0, 0.0], [0.0, 3.039, 0.0], [-1.343293, 0.0, 5.632885]], "positions": [[1.874148, 0.0, 0.619617], [8.001148, 1.5195, 0.619617], [5.732758, 0.0, 1.447651], [11.859758, 1.5195, 1.447651], [9.547039, 0.0, 2.461571], [3.420039, 1.5195, 2.461571], [1.363668, 0.0, 3.171314], [7.490668, 1.5195, 3.171314], [5.177949, 0.0, 4.185233], [-0.949051, 1.5195, 4.185233], [9.036559, 0.0, 5.013267], [2.909559, 1.5195, 5.013267], [7.665846, 0.0, 1.768726], [1.538846, 1.5195, 1.768726], [3.244861, 0.0, 3.864159], [9.371861, 1.5195, 3.864159], [10.875765, 0.0, 1.154741], [4.748765, 1.5195, 1.154741], [0.034942, 0.0, 4.478143], [6.161942, 1.5195, 4.478143]]}, "structure_after_relaxing_A": {"symbols": ["O", "O", "O", "O", "O", "O", "O", "O", "O", "O", "O", "O", "In", "Al", "Al", "Al", "Ga", "Ga", "Ga", "Ga"], "cell": [[12.254, 0.0, 0.0], [0.0, 3.039, 0.0], [-1.369982, 0.0, 5.64398]], "positions": [[1.860634, -0.0, 0.684577], [8.053417, 1.5195, 0.452719], [5.545358, 0.0, 1.35863], [11.956589, 1.5195, 1.500526], [9.674796, -0.0, 2.593518], [3.307702, 1.5195, 2.451292], [1.361342, 0.0, 3.170781], [7.562105, 1.5195, 3.339282], [5.035509, 0.0, 4.094743], [-0.94252, 1.5195, 4.248225], [9.186538, 0.0, 5.064156], [2.862041, 1.5195, 4.898845], [7.629882, -0.0, 1.793248], [1.511179, 1.5195, 1.809428], [3.173272, 0.0, 3.794444], [9.465097, 1.5195, 3.966608], [10.953146, -0.0, 1.218955], [4.554467, 1.5195, 1.057027], [0.052986, -0.0, 4.530886], [6.03664, 1.5195, 4.411907]]}}, {"material": "β-Al₀.₇₅In₀.₅Ga₀.₇₅O₃", "is_an_ordered_model_of_an_alloy": true, "strains_along_the_cell_vectors_in_the_plane_percent": [-1.57, -1.46], "principal_strains_in_the_plane_percent": [-1.57, -1.46], "strain_along_the_growth_percent": 1.46, "mean_bonds_A": {"In–O": 2.13, "Al–O": 1.963, "Al–O in tetrahedra": 1.796, "Ga–O in tetrahedra": 1.834}, "electronic_permittivity_r2scan": 3.53, "share_of_exact_exchange": 0.283, "orbitals_of_the_edges_r2scan": {"valence": {"O 2s": 0.005, "O 2p": 0.97, "Al 3p": 0.011}, "conduction": {"O 2s": 0.274, "O 2p": 0.11, "In 5s": 0.237, "In 5p": 0.017, "Al 3s": 0.089, "Ga 4s": 0.261, "Ga 4p": 0.006}}, "gap_eV": {"r²SCAN": 2.868, "HSE06": 3.937, "dielectric-dependent hybrid": 4.989, "that hybrid with spin–orbit coupling": 4.99}, "structure_before_relaxing_A": {"symbols": ["O", "O", "O", "O", "O", "O", "O", "O", "O", "O", "O", "O", "In", "Al", "In", "Al", "Al", "Ga", "Ga", "Ga"], "cell": [[12.254, 0.0, 0.0], [0.0, 3.039, 0.0], [-1.319176, 0.0, 5.747378]], "positions": [[1.876801, 0.0, 0.632212], [8.003801, 1.5195, 0.632212], [5.738956, 0.0, 1.477076], [11.865956, 1.5195, 1.477076], [9.557578, 0.0, 2.511604], [3.430578, 1.5195, 2.511604], [1.377246, 0.0, 3.235774], [7.504246, 1.5195, 3.235774], [5.195868, 0.0, 4.270302], [-0.931132, 1.5195, 4.270302], [9.058023, 0.0, 5.115166], [2.931023, 1.5195, 5.115166], [7.673419, 0.0, 1.804677], [1.546419, 1.5195, 1.804677], [3.261405, 0.0, 3.942701], [9.388405, 1.5195, 3.942701], [10.880709, 0.0, 1.178212], [4.753709, 1.5195, 1.178212], [0.054115, 0.0, 4.569165], [6.181115, 1.5195, 4.569165]]}, "structure_after_relaxing_A": {"symbols": ["O", "O", "O", "O", "O", "O", "O", "O", "O", "O", "O", "O", "In", "Al", "In", "Al", "Al", "Ga", "Ga", "Ga"], "cell": [[12.254, 0.0, 0.0], [0.0, 3.039, 0.0], [-1.298709, 0.0, 5.778112]], "positions": [[1.706125, 0.0, 0.634232], [8.162455, 1.5195, 0.583426], [5.629499, 0.0, 1.453882], [11.808489, 1.5195, 1.432512], [9.77017, 0.0, 2.624426], [3.262565, 1.5195, 2.322403], [1.208313, 0.0, 3.103068], [7.707022, 1.5195, 3.462701], [5.336632, 0.0, 4.300898], [-0.90853, 1.5195, 4.318734], [9.261137, 0.0, 5.210167], [2.773596, 1.5195, 5.185341], [7.724543, 0.0, 1.924973], [1.375193, 1.5195, 1.734255], [3.252093, 0.0, 3.846607], [9.548168, 1.5195, 4.074853], [10.920816, 0.0, 1.201477], [4.648084, 1.5195, 1.113076], [0.05838, 0.0, 4.596423], [6.308166, 1.5195, 4.657663]]}}], "superlattice": {"thicknesses_A": {"β-Al₀.₇₅In₀.₂₅GaO₃": 14.1, "β-Al₀.₇₅In₀.₅Ga₀.₇₅O₃": 14.4}, "atoms_held": [1, 4, 7, 10, 13, 16, 19, 21, 23, 25, 26, 28, 31, 34, 37, 39, 41, 44, 46, 48, 51, 53, 54, 56, 58, 60, 63, 66, 69, 72, 75, 78, 80, 82, 85, 88, 91, 93, 95, 98], "structure_before_relaxing_A": {"symbols": ["O", "O", "O", "O", "O", "O", "O", "O", "O", "O", "O", "O", "O", "O", "O", "O", "O", "O", "O", "O", "O", "O", "O", "O", "O", "O", "O", "O", "O", "O", "In", "In", "In", "Al", "Al", "Al", "Al", "Al", "Al", "Al", "Ga", "Ga", "Ga", "Ga", "Ga", "Ga", "Ga", "Ga", "Ga", "Ga", "O", "O", "O", "O", "O", "O", "O", "O", "O", "O", "O", "O", "O", "O", "O", "O", "O", "O", "O", "O", "O", "O", "O", "O", "O", "O", "O", "O", "O", "O", "In", "In", "Al", "Al", "In", "In", "In", "Al", "Al", "Al", "Al", "Al", "Ga", "Ga", "Ga", "Ga", "Ga", "Ga", "Ga", "Ga"], "cell": [[12.254, 0.0, 0.0], [0.0, 3.039, 0.0], [5.582272, 0.0, 28.55523]], "positions": [[1.860634, 0.0, 0.684577], [12.744652, 0.0, 6.328557], [11.37467, 0.0, 11.972537], [8.053417, 1.5195, 0.452719], [6.683435, 1.5195, 6.096699], [5.313453, 1.5195, 11.740679], [5.545358, 0.0, 1.35863], [4.175376, 0.0, 7.00261], [2.805394, 0.0, 12.64659], [11.956589, 1.5195, 1.500526], [10.586607, 1.5195, 7.144506], [9.216625, 1.5195, 12.788486], [9.674796, 0.0, 2.593518], [8.304814, 0.0, 8.237498], [6.934832, 0.0, 13.881478], [3.307702, 1.5195, 2.451292], [1.93772, 1.5195, 8.095272], [12.821738, 1.5195, 13.739252], [1.361342, 0.0, 3.170781], [12.24536, 0.0, 8.814761], [7.562105, 1.5195, 3.339282], [6.192123, 1.5195, 8.983262], [5.035509, 0.0, 4.094743], [3.665527, 0.0, 9.738723], [11.31148, 1.5195, 4.248225], [9.941498, 1.5195, 9.892205], [9.186538, 0.0, 5.064156], [7.816556, 0.0, 10.708136], [2.862041, 1.5195, 4.898845], [13.746059, 1.5195, 10.542825], [7.629882, 0.0, 1.793248], [6.2599, 0.0, 7.437228], [4.889918, 0.0, 13.081208], [1.511179, 1.5195, 1.809428], [12.395197, 1.5195, 7.453408], [11.025215, 1.5195, 13.097388], [3.173272, 0.0, 3.794444], [14.05729, 0.0, 9.438424], [9.465097, 1.5195, 3.966608], [8.095115, 1.5195, 9.610588], [10.953146, 0.0, 1.218955], [9.583164, 0.0, 6.862935], [8.213182, 0.0, 12.506915], [4.554467, 1.5195, 1.057027], [3.184485, 1.5195, 6.701007], [14.068503, 1.5195, 12.344987], [12.306986, 0.0, 4.530886], [10.937004, 0.0, 10.174866], [6.03664, 1.5195, 4.411907], [4.666658, 1.5195, 10.055887], [9.885815, 0.0, 17.633238], [8.587106, 0.0, 23.41135], [4.088145, 1.5195, 17.582432], [15.043436, 1.5195, 23.360544], [13.809189, 0.0, 18.452888], [12.51048, 0.0, 24.231], [7.734179, 1.5195, 18.431518], [6.43547, 1.5195, 24.20963], [5.69586, 0.0, 19.623432], [16.651151, 0.0, 25.401544], [11.442255, 1.5195, 19.321409], [10.143546, 1.5195, 25.099521], [10.686712, 0.0, 14.323962], [9.388003, 0.0, 20.102074], [8.089294, 0.0, 25.880186], [4.931421, 1.5195, 14.683595], [15.886712, 1.5195, 20.461707], [14.588003, 1.5195, 26.239819], [14.815031, 0.0, 15.521792], [13.516322, 0.0, 21.299904], [12.217613, 0.0, 27.078016], [8.569869, 1.5195, 15.539628], [7.27116, 1.5195, 21.31774], [5.972451, 1.5195, 27.095852], [6.485536, 0.0, 16.431061], [5.186827, 0.0, 22.209173], [16.142118, 0.0, 27.987285], [12.251995, 1.5195, 16.406235], [10.953286, 1.5195, 22.184347], [9.654577, 1.5195, 27.962459], [15.904233, 0.0, 18.923979], [14.605524, 0.0, 24.702091], [9.554883, 1.5195, 18.733261], [8.256174, 1.5195, 24.511373], [12.730492, 0.0, 15.067501], [11.431783, 0.0, 20.845613], [10.133074, 0.0, 26.623725], [6.772567, 1.5195, 15.295747], [5.473858, 1.5195, 21.073859], [16.429149, 1.5195, 26.851971], [6.846506, 0.0, 18.200483], [5.547797, 0.0, 23.978595], [12.827774, 1.5195, 18.112082], [11.529065, 1.5195, 23.890194], [9.536779, 0.0, 15.817317], [8.23807, 0.0, 21.595429], [6.939361, 0.0, 27.373541], [3.532565, 1.5195, 15.878557], [14.487856, 1.5195, 21.656669], [13.189147, 1.5195, 27.434781]]}, "structure_after_relaxing_A": {"symbols": ["O", "O", "O", "O", "O", "O", "O", "O", "O", "O", "O", "O", "O", "O", "O", "O", "O", "O", "O", "O", "O", "O", "O", "O", "O", "O", "O", "O", "O", "O", "In", "In", "In", "Al", "Al", "Al", "Al", "Al", "Al", "Al", "Ga", "Ga", "Ga", "Ga", "Ga", "Ga", "Ga", "Ga", "Ga", "Ga", "O", "O", "O", "O", "O", "O", "O", "O", "O", "O", "O", "O", "O", "O", "O", "O", "O", "O", "O", "O", "O", "O", "O", "O", "O", "O", "O", "O", "O", "O", "In", "In", "Al", "Al", "In", "In", "In", "Al", "Al", "Al", "Al", "Al", "Ga", "Ga", "Ga", "Ga", "Ga", "Ga", "Ga", "Ga"], "cell": [[12.254, 0.0, 0.0], [0.0, 3.039, 0.0], [5.582272, 0.0, 28.55523]], "positions": [[1.7932, 0.0, 0.670369], [12.744652, 0.0, 6.328557], [11.333031, 0.0, 11.93816], [8.194148, 1.5195, 0.525536], [6.683435, 1.5195, 6.096699], [5.289654, 1.5195, 11.76242], [5.587085, 0.0, 1.331475], [4.175376, 0.0, 7.00261], [2.842468, 0.0, 12.713631], [11.914187, 1.5195, 1.486934], [10.586607, 1.5195, 7.144506], [9.174284, 1.5195, 12.730425], [9.691858, 0.0, 2.607782], [8.304814, 0.0, 8.237498], [6.962417, 0.0, 13.912202], [3.285818, 1.5195, 2.463879], [1.93772, 1.5195, 8.095272], [12.812143, 1.5195, 13.582484], [1.348131, 0.0, 3.164649], [12.24536, 0.0, 8.814761], [7.563151, 1.5195, 3.352883], [6.192123, 1.5195, 8.983262], [5.033383, 0.0, 4.07136], [3.665527, 0.0, 9.738723], [11.317087, 1.5195, 4.261697], [9.941498, 1.5195, 9.892205], [9.186538, 0.0, 5.064156], [7.792435, 0.0, 10.694461], [2.862041, 1.5195, 4.898845], [13.770764, 1.5195, 10.533443], [7.656784, 0.0, 1.830786], [6.2599, 0.0, 7.437228], [4.941236, 0.0, 13.127874], [1.473187, 1.5195, 1.779892], [12.395197, 1.5195, 7.453408], [10.96545, 1.5195, 13.037731], [3.150863, 0.0, 3.797435], [14.05729, 0.0, 9.438424], [9.486074, 1.5195, 3.969303], [8.095115, 1.5195, 9.610588], [10.922333, 0.0, 1.168483], [9.583164, 0.0, 6.862935], [8.184292, 0.0, 12.499804], [4.563352, 1.5195, 1.133815], [3.184485, 1.5195, 6.701007], [14.14788, 1.5195, 12.306495], [12.306986, 0.0, 4.530886], [10.92445, 0.0, 10.154911], [6.03664, 1.5195, 4.411907], [4.673982, 1.5195, 10.063304], [9.888432, 0.0, 17.64126], [8.587106, 0.0, 23.41135], [4.120547, 1.5195, 17.599218], [15.043436, 1.5195, 23.360544], [13.809189, 0.0, 18.452888], [12.51257, 0.0, 24.214324], [7.734179, 1.5195, 18.431518], [6.432457, 1.5195, 24.214615], [5.69586, 0.0, 19.623432], [16.662111, 0.0, 25.395667], [11.442255, 1.5195, 19.321409], [10.148072, 1.5195, 25.107605], [10.751438, 0.0, 14.38021], [9.388003, 0.0, 20.102074], [8.086284, 0.0, 25.878033], [4.940049, 1.5195, 14.679197], [15.886712, 1.5195, 20.461707], [14.596305, 1.5195, 26.205691], [14.852594, 0.0, 15.570623], [13.516322, 0.0, 21.299904], [12.218959, 0.0, 27.03808], [8.574707, 1.5195, 15.546206], [7.27116, 1.5195, 21.31774], [5.997709, 1.5195, 27.135833], [6.475596, 0.0, 16.45278], [5.186827, 0.0, 22.209173], [16.14154, 0.0, 27.908752], [12.265802, 1.5195, 16.420985], [10.953286, 1.5195, 22.184347], [9.588019, 1.5195, 27.962986], [15.904233, 0.0, 18.923979], [14.596985, 0.0, 24.687637], [9.554883, 1.5195, 18.733261], [8.257839, 1.5195, 24.516064], [12.795307, 0.0, 15.105305], [11.431783, 0.0, 20.845613], [10.125188, 0.0, 26.64016], [6.764619, 1.5195, 15.329293], [5.473858, 1.5195, 21.073859], [16.460032, 1.5195, 26.794846], [6.845892, 0.0, 18.214325], [5.547797, 0.0, 23.978595], [12.830876, 1.5195, 18.123014], [11.529065, 1.5195, 23.890194], [9.553545, 0.0, 15.826888], [8.23807, 0.0, 21.595429], [6.979662, 0.0, 27.40654], [3.571163, 1.5195, 15.894084], [14.487856, 1.5195, 21.656669], [13.191064, 1.5195, 27.389142]]}}, "run_times": ["r²SCAN relaxation of a strained layer in the DFT code, 2 runs (20 atoms): 32 to 53 s each on 16 vCPUs (AMD EPYC, Intel Xeon).", "r²SCAN bands and permittivity of a strained layer in the DFT code, 2 runs (20 atoms): 69 to 79 s each on 16 vCPUs (AMD EPYC).", "r²SCAN, HSE06, dielectric-dependent hybrid and spin–orbit levels of a strained layer in the DFT code, 2 runs (20 atoms): 87 to 104 s each on 16 vCPUs (AMD EPYC, Intel Xeon).", "r²SCAN relaxation of the superlattice (100 atoms): 82 s on 16 vCPUs (AMD EPYC)."]}